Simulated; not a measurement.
{"material": "amorphous TiO₂", "defect": "Co in place of Ti", "method": "These results are calculated by density functional theory, in the hybrid HSE06 unless a key names another functional. The film is modelled by 6 periodic cells, with no surface, which were chosen from 8 for a low energy and a wide gap. First the learned potential PET-MAD-S 1.6 quenched them from the melt at about 50 K/ps, with springs to keep hot anions from pairing. r²SCAN then aged each by keeping whichever of over 100 local disturbances lowered it, and r²SCAN+rVV10 relaxed it to zero stress. Plain r²SCAN then relaxed its atoms once more. Each site is a random Ti atom of a cell. The film only relaxes about the defect, and isn't melted or annealed with it, so an impurity that was there during growth may be bonded otherwise. Our plane-wave PAW DFT code relaxed each charge at fixed volume and spin, first in r²SCAN (500 eV) from distorted starts and from the neighbouring charges' structures, and then in HSE06 (450 eV) from the best of those, at Γ. Spin–orbit coupling and zero-point motion are left out. Charged cells have Kumagai and Oba's correction, and vertical levels that of Gake et al., both in our own code, with the film's dielectric constants from perturbation theory in r²SCAN, at Γ in one to three of its cells.", "known_error": "In our tests, mostly on vacancies, H and main-group guests in oxides and nitrides, a site's thermodynamic level in HSE06 moved by 0.05 eV in VASP at the same structures (root mean square), by 0.2 in a cell four times as large, and by 0.2 with 60% more starts, which moved a mean of six sites by 0.1. Most hardly moved, and a few by 1 eV or more. Those starts moved HSE06's vertical levels by 0.4 eV, and formation energies in both HSE06 and r²SCAN by 0.2, apart from two sites in Si₃N₄. Where we compared them, HSE06's gaps of such cells lay from about 1.5 eV under measured ones (SiO₂ and AlN) to about 1 over (Nb₂O₅), so whether a level near an edge is in a real film's gap isn't settled.", "check_against_measurements": "In HSE06, eleven vertical levels in amorphous oxides were 0.9 eV from measured absorption, photoemission and detrapping energies (root mean square), which misses our bar of 0.6, though an absorption also has the attraction that these leave out. The error in a change was 1.2 eV, against 2.1 for predicting none. HSE06's thermodynamic levels in two silicate glasses failed against redox potentials in melts: under 80% of pairs were in order, and changes were worse than predicting none. A melt compensates each charge and these cells don't, and the errors follow the defect's charge, by about 1 eV for each unit.", "definitions": "A level is the Fermi level at which two relaxed charges are equal in energy, whatever barrier lies between them. A vertical level keeps the atoms of its first charge, and has no attraction between electron and hole. Each method's edges are its own highest filled and lowest empty levels of the same cell with nothing added. They can be tail states, and they and the film's own traps can lie on the miscoordinated atoms that a fast quench leaves. U is the level at which a charge gains an electron less that at which it loses one. It is given only at sites where every carrier is on or beside the defect, and the spin on the Co changes in both steps with no bond between anions made or broken, so its mean needn't be the difference of the mean levels. A carrier counts as spread if under about half of it lies in a sphere of 15 atoms' volume. So small a cell can't hold a shallow, hydrogen-like state. A state with no unpaired electron is spin-restricted. Each method has its own state of each charge, which is the lowest that it found, except that one with a spread carrier has to be 0.7 eV lower to count, and one with a carrier trapped elsewhere 0.5 eV. Charges that weren't tried can be lower, as the film itself can trap further carriers. A bond is any contact within 0.45 Å of the covalent radii's sum that no third atom bridges at over 80°. Formation energies have the Fermi level at the method's own valence edge, and exchange atoms with fcc Co and ω-Ti. They leave out what the glass itself gained, where undoing the defect shows a gain. If the Co held all the change, its formal valence would be the charge plus 4. An atom's spin or share is that in its Voronoi cell.", "charges_tried": ["+1", "0", "−1", "−2", "−3"], "site": "3 of 6", "place_angstrom": [9.79, -0.08, 1.13], "bonds_of_the_Ti_that_was_there_in_r2scan": "O at 1.75, O at 1.88, O at 1.93, O at 2.14, O at 2.20, O at 2.22 Å", "the_host_cells_atoms_by_number_of_bonds_in_r2scan": {"O": {"2": 15, "3": 51, "4": 6}, "Ti": {"5": 11, "6": 23, "7": 2}}, "structure_before_relaxing_made_from_the_r2scan_host": {"lattice_angstrom": [[10.487, 0.106, 0.014], [0.114, 10.981, 0.241], [0.017, 0.239, 10.713]], "positions_angstrom": {"O1": [6.76, 10.45, 10.22], "O2": [5.53, 4.83, 2.28], "O3": [4.77, 5.55, 10.15], "O4": [4.25, 8.07, 8.54], "O5": [6.57, 1.28, 1.33], "O6": [2.35, 3.66, 6.35], "O7": [2.44, 10.53, 4.53], "O8": [7.01, 5.62, 9.1], "O9": [0.89, 9.74, 0.11], "O10": [2.96, 9.18, 2.09], "O11": [5.14, 6.14, 7.32], "O12": [2.54, 11.28, 7.85], "O13": [1.26, 11.02, 2.43], "O14": [10.51, 5.24, 1.99], "O15": [5.25, 8.4, 5.93], "O16": [8.03, 5.24, 6.68], "O17": [10.33, 3.77, 10.89], "O18": [1.51, 1.32, -0.18], "O19": [10.34, 4.93, 7.31], "O20": [3.52, 6.74, 1.22], "O21": [10.3, 7.32, 6.8], "O22": [0.78, 2.41, 7.95], "O23": [7.03, 9.34, 4.1], "O24": [3.74, 6.77, 4.85], "O25": [6.07, 3.58, 7.82], "O26": [4.7, 3.18, 0.64], "O27": [0.74, 2.7, 3.22], "O28": [9.84, 6.08, 9.46], "O29": [2.83, 9.12, 6.83], "O30": [0.33, 7.08, 0.6], "O31": [8.21, 10.33, 1.95], "O32": [8.21, 3.77, 2.57], "O33": [4.35, 1.87, 6.59], "O34": [9.52, 1.55, 1.7], "O35": [2.28, 6.34, 6.64], "O36": [9.49, 0.78, 10.05], "O37": [1.32, 7.17, 3.48], "O38": [3.7, 0.89, 0.93], "O39": [1.83, 5.41, 9.43], "O40": [3.73, 10.24, 10.18], "O41": [3.15, 4.97, 3.31], "O42": [10.23, 10.97, 6.58], "O43": [1.46, 1.49, 5.5], "O44": [0.58, 9.13, 5.17], "O45": [6.75, 1.93, 5.93], "O46": [3.51, 2.12, 3.72], "O47": [2.32, 4.02, 0.86], "O48": [6.95, 8.31, 8.52], "O49": [8.75, 9.08, 10.48], "O50": [0.47, 4.95, 4.96], "O51": [6.54, 6.06, 4.81], "O52": [5.69, 9.83, 1.75], "O53": [7.14, 3.56, 0.11], "O54": [5.52, 7.39, 3.0], "O55": [8.14, 7.61, 2.1], "O56": [1.34, 7.93, 8.83], "O57": [5.59, 1.83, 9.49], "O58": [9.43, 2.62, 5.8], "O59": [5.1, 4.12, 5.14], "O60": [5.49, 11.17, 4.68], "O61": [5.88, 7.73, 0.26], "O62": [5.42, 10.62, 7.65], "O63": [3.34, 3.02, 9.01], "O64": [6.24, 2.22, 3.41], "O65": [7.73, 0.83, 7.91], "O66": [9.6, 9.26, 8.29], "O67": [8.37, 7.79, 5.57], "O68": [8.86, 3.25, 8.81], "O69": [8.22, 0.63, 4.18], "O70": [10.38, 9.05, 2.5], "O71": [9.11, 6.4, 3.88], "O72": [7.87, 10.01, 6.6], "Ti73": [10.1, 7.09, 2.41], "Ti74": [6.88, 0.27, 3.06], "Ti75": [0.61, 5.41, 10.81], "Ti76": [2.98, 2.71, 10.76], "Ti77": [8.49, 1.1, 5.98], "Ti78": [5.48, 0.38, 0.22], "Ti79": [4.95, 5.67, 3.89], "Ti80": [7.42, 7.51, 3.91], "Ti81": [9.43, 6.11, 5.74], "Ti82": [3.8, 7.49, 6.71], "Ti83": [4.58, 8.16, 1.65], "Ti84": [1.9, 1.37, 3.67], "Ti85": [1.07, 6.27, 8.04], "Ti86": [3.83, 9.94, 8.34], "Ti87": [7.85, 9.9, 8.75], "Ti88": [0.51, 3.39, 6.18], "Ti89": [2.47, 10.56, 0.81], "Ti90": [1.44, 9.22, 3.44], "Ti91": [6.04, 1.59, 7.64], "Ti92": [1.59, 10.61, 6.23], "Ti93": [5.01, 2.14, 4.78], "Ti94": [0.11, 8.61, 9.93], "Ti95": [6.15, 4.94, 6.49], "Ti96": [5.8, 7.1, 9.22], "Ti97": [2.7, 2.28, 7.46], "Ti98": [3.92, 4.97, 1.14], "Ti99": [6.17, 9.84, 5.77], "Ti100": [9.58, 9.05, 6.4], "Ti101": [9.91, 3.35, 2.09], "Ti102": [5.78, 3.96, 9.72], "Ti103": [6.61, 3.27, 1.87], "Ti104": [2.11, 5.84, 4.5], "Ti105": [8.69, 4.97, 8.52], "Ti106": [7.34, 8.94, 0.95], "Ti107": [10.29, 2.3, 9.58], "Co108": [9.79, -0.08, 1.13]}}, "gap_in_hse06_ev": 4.27, "gap_in_r2scan_ev": 3.01, "levels": [{"charges": "+1/0", "above_valence_edge_in_hse06_ev": 1.53, "below_conduction_edge_in_hse06_ev": 2.74, "above_valence_edge_in_r2scan_ev": 0.67}, {"charges": "0/−1", "above_valence_edge_in_hse06_ev": 1.31, "below_conduction_edge_in_hse06_ev": 2.96, "above_valence_edge_in_r2scan_ev": 0.83}, {"charges": "−1/−2", "above_valence_edge_in_hse06_ev": 1.91, "below_conduction_edge_in_hse06_ev": 2.36, "above_valence_edge_in_r2scan_ev": 1.67}, {"charges": "−2/−3", "above_valence_edge_in_hse06_ev": 3.7, "below_conduction_edge_in_hse06_ev": 0.57, "above_valence_edge_in_r2scan_ev": 3.05, "notes_on_hse06": ["Here a carrier lies mainly on the film's atoms beyond the defect's first neighbours at charge −3, in a trap that the film has anyway or that the defect made."]}, {"charges": "+1/−1", "above_valence_edge_in_hse06_ev": 1.42, "below_conduction_edge_in_hse06_ev": 2.85, "above_valence_edge_in_r2scan_ev": 0.75}], "vertical_levels": [{"from_charge": "+1", "to_charge": "0", "above_valence_edge_in_hse06_ev": 3.55, "below_conduction_edge_in_hse06_ev": 0.72}, {"from_charge": "0", "to_charge": "−1", "above_valence_edge_in_hse06_ev": 2.64, "below_conduction_edge_in_hse06_ev": 1.63}, {"from_charge": "−1", "to_charge": "−2", "above_valence_edge_in_hse06_ev": 3.21, "below_conduction_edge_in_hse06_ev": 1.06}, {"from_charge": "−2", "to_charge": "−1", "above_valence_edge_in_hse06_ev": 0.86, "below_conduction_edge_in_hse06_ev": 3.4}], "u_by_charge_in_hse06_ev": {"−1": 0.6}, "states_in_hse06": [{"charge": "+1", "unpaired_electrons": 0, "carriers": "on or beside the defect", "lowest_of_the_charges_tried_at_fermi_levels": "below 1.42 eV", "formation_energy_in_r2scan_ev": 7.13, "correction_included_in_hse06_ev": 0.01, "bonds_of_the_added_Co": "O at 1.86, O at 1.88, O at 1.91, O at 1.93, O at 1.95, O at 2.08 Å", "new_bonds_between_anions": ["O34–O69 at 1.41 Å"], "other_minima": [{"uncorrected_energy_over_this_in_hse06_ev": 0.2, "unpaired_electrons": 2}, {"uncorrected_energy_over_this_in_hse06_ev": 0.52, "unpaired_electrons": 2, "carriers": "some trapped elsewhere in the film"}, {"uncorrected_energy_over_this_in_hse06_ev": 0.64, "unpaired_electrons": 0}, {"uncorrected_energy_over_this_in_hse06_ev": 0.85, "unpaired_electrons": 4}, {"uncorrected_energy_over_this_in_hse06_ev": 0.98, "unpaired_electrons": 4}, {"uncorrected_energy_over_this_in_hse06_ev": 1.01, "unpaired_electrons": 2}, {"uncorrected_energy_over_this_in_hse06_ev": 1.07, "unpaired_electrons": 2}, {"uncorrected_energy_over_this_in_hse06_ev": 3.11, "unpaired_electrons": 0}], "unpaired_electrons_tried_in_either_method": [0, 2, 4], "starts": {"HSE06": 11, "r²SCAN": 28}, "largest_force_ev_per_angstrom": 0.024, "relaxed_positions_of_atoms_that_moved_over_0.15_angstrom": {"O9": [0.51, 9.91, 0.27], "O14": [10.65, 5.38, 2.1], "O17": [10.41, 3.92, 11.02], "O27": [0.75, 2.6, 3.01], "O30": [0.2, 7.21, 0.69], "O31": [8.14, 10.23, 1.79], "O32": [8.27, 3.71, 2.42], "O34": [8.94, 0.92, 2.95], "O35": [2.26, 6.44, 6.75], "O36": [9.52, 1.45, 11.15], "O39": [1.83, 5.62, 9.54], "O40": [3.43, 10.17, 10.11], "O45": [6.82, 1.73, 5.91], "O48": [6.87, 8.22, 8.4], "O49": [8.52, 8.88, 10.34], "O56": [1.18, 8.09, 8.93], "O64": [6.42, 2.15, 3.4], "O66": [9.48, 9.36, 8.31], "O68": [8.97, 3.31, 8.91], "O69": [8.5, 0.32, 4.15], "O70": [10.29, 9.14, 2.78], "Ti73": [10.05, 7.23, 2.5], "Ti74": [6.99, 0.2, 2.92], "Ti75": [0.62, 5.62, 10.83], "Ti77": [8.57, 1.11, 6.25], "Ti85": [1.05, 6.45, 8.09], "Ti87": [7.67, 9.8, 8.68], "Ti88": [0.49, 3.4, 6.42], "Ti89": [2.32, 10.56, 0.75], "Ti94": [-0.08, 8.75, 9.99], "Ti101": [10.04, 3.67, 2.15], "Ti107": [10.28, 2.38, 9.94], "Co108": [9.8, -0.2, 1.64]}}, {"charge": "0", "unpaired_electrons": 5, "carriers": "on or beside the defect", "formation_energy_in_r2scan_ev": 7.8, "bonds_of_the_added_Co": "O at 1.80, O at 1.88, O at 1.98, O at 2.12, O at 2.13, O at 2.20 Å", "atoms_with_most_spin": [{"atom": "Co108", "spin": 3.19}, {"atom": "O34", "spin": 1.04, "from_the_added_atom_angstrom": 1.8, "bonds": "Co at 1.80, Ti at 2.01 Å"}, {"atom": "O31", "spin": 0.19, "from_the_added_atom_angstrom": 1.9, "bonds": "Ti at 1.87, Co at 1.88, Ti at 2.04 Å"}, {"atom": "O36", "spin": 0.18, "from_the_added_atom_angstrom": 2.0, "bonds": "Ti at 1.71, Co at 1.98 Å"}], "other_minima": [{"uncorrected_energy_over_this_in_hse06_ev": 0.2, "unpaired_electrons": 3}, {"uncorrected_energy_over_this_in_hse06_ev": 0.45, "unpaired_electrons": 3}], "unpaired_electrons_tried_in_either_method": [1, 3, 5], "starts": {"HSE06": 3, "r²SCAN": 28}, "largest_force_ev_per_angstrom": 0.033, "relaxed_positions_of_atoms_that_moved_over_0.15_angstrom": {"O36": [9.47, 0.94, 10.16], "O40": [3.58, 10.18, 10.12], "Ti101": [9.96, 3.51, 2.13]}}, {"charge": "−1", "unpaired_electrons": 2, "carriers": "on or beside the defect", "lowest_of_the_charges_tried_at_fermi_levels": "above 1.42 eV and below 1.91 eV", "formation_energy_in_r2scan_ev": 8.63, "correction_included_in_hse06_ev": 0.03, "bonds_of_the_added_Co": "O at 1.80, O at 1.81, O at 1.88, O at 1.90 Å", "atoms_with_most_spin": [{"atom": "Co108", "spin": 1.93}], "other_minima": [{"uncorrected_energy_over_this_in_hse06_ev": 0.11, "unpaired_electrons": 4}, {"uncorrected_energy_over_this_in_hse06_ev": 0.18, "unpaired_electrons": 4}, {"uncorrected_energy_over_this_in_hse06_ev": 0.7, "unpaired_electrons": 2}], "unpaired_electrons_tried_in_either_method": [0, 2, 4], "starts": {"HSE06": 7, "r²SCAN": 21}, "largest_force_ev_per_angstrom": 0.017, "relaxed_positions_of_atoms_that_moved_over_0.15_angstrom": {"O9": [1.09, 9.66, -0.03], "O20": [3.6, 6.72, 1.38], "O27": [0.62, 2.52, 3.05], "O32": [8.19, 3.53, 2.45], "O34": [9.63, 1.49, 1.02], "O36": [9.45, 0.5, 9.35], "O40": [3.85, 10.34, 10.18], "O41": [3.09, 4.92, 3.56], "O48": [7.05, 8.44, 8.61], "O65": [7.65, 0.93, 7.81], "Ti87": [8.13, 10.21, 8.82], "Ti88": [0.44, 3.34, 6.35], "Ti96": [5.96, 7.25, 9.16], "Ti98": [3.99, 5.0, 1.0], "Ti101": [9.88, 3.23, 1.9], "Ti107": [10.15, 2.01, 9.71], "Co108": [9.83, -0.15, 1.75]}}, {"charge": "−2", "unpaired_electrons": 3, "carriers": "on or beside the defect", "lowest_of_the_charges_tried_at_fermi_levels": "above 1.91 eV and below 3.70 eV", "formation_energy_in_r2scan_ev": 10.29, "correction_included_in_hse06_ev": 0.14, "bonds_of_the_added_Co": "O at 1.95, O at 1.95, O at 2.03, O at 2.09, O at 2.36 Å", "atoms_with_most_spin": [{"atom": "Co108", "spin": 2.73}], "other_minima": [{"uncorrected_energy_over_this_in_hse06_ev": 0.6, "unpaired_electrons": 1}], "unpaired_electrons_tried_in_either_method": [1, 3], "starts": {"HSE06": 2, "r²SCAN": 18}, "largest_force_ev_per_angstrom": 0.033, "relaxed_positions_of_atoms_that_moved_over_0.15_angstrom": {"O17": [10.4, 3.96, 10.72], "O20": [3.58, 6.68, 1.35], "O27": [0.63, 2.5, 2.96], "O28": [9.92, 6.21, 9.44], "O32": [8.21, 3.57, 2.44], "O34": [9.57, 1.66, 0.88], "O36": [9.41, 0.52, 9.34], "O41": [3.12, 4.89, 3.56], "O43": [1.34, 1.45, 5.41], "O48": [7.03, 8.44, 8.6], "O65": [7.62, 0.94, 7.82], "O70": [10.43, 8.98, 2.64], "Ti87": [8.11, 10.22, 8.84], "Ti88": [0.43, 3.36, 6.34], "Ti96": [5.97, 7.24, 9.16], "Ti98": [4.01, 4.97, 0.98], "Ti101": [9.89, 3.26, 1.83], "Ti104": [2.11, 5.79, 4.67], "Ti107": [10.1, 2.06, 9.72], "Co108": [9.87, -0.17, 1.48]}}, {"charge": "−3", "unpaired_electrons": 2, "carriers": "some trapped elsewhere in the film", "lowest_of_the_charges_tried_at_fermi_levels": "above 3.70 eV", "formation_energy_in_r2scan_ev": 13.34, "correction_included_in_hse06_ev": 0.31, "bonds_of_the_added_Co": "O at 1.94, O at 1.96, O at 2.03, O at 2.06 Å", "atoms_with_most_spin": [{"atom": "Co108", "spin": 2.73}, {"atom": "Ti90", "spin": -0.87, "from_the_added_atom_angstrom": 3.1, "bonds": "O at 1.90, O at 2.00, O at 2.06, O at 2.12, O at 2.14, O at 2.21 Å"}], "other_minima": [{"uncorrected_energy_over_this_in_hse06_ev": 0.01, "unpaired_electrons": 4}, {"uncorrected_energy_over_this_in_hse06_ev": 0.12, "unpaired_electrons": 2}, {"uncorrected_energy_over_this_in_hse06_ev": 0.16, "unpaired_electrons": 2}], "unpaired_electrons_tried_in_either_method": [0, 2, 4], "starts": {"HSE06": 5, "r²SCAN": 21}, "largest_force_ev_per_angstrom": 0.02, "relaxed_positions_of_atoms_that_moved_over_0.15_angstrom": {"O13": [1.43, 11.03, 2.45], "O17": [10.42, 3.91, 10.74], "O20": [3.59, 6.69, 1.35], "O27": [0.61, 2.51, 3.01], "O32": [8.21, 3.54, 2.44], "O34": [9.6, 1.62, 0.91], "O36": [9.42, 0.51, 9.36], "O37": [1.27, 7.02, 3.61], "O40": [3.85, 10.36, 10.15], "O41": [3.13, 4.9, 3.54], "O44": [0.63, 9.09, 5.36], "O48": [7.07, 8.42, 8.6], "O65": [7.64, 0.95, 7.81], "O70": [10.44, 8.92, 2.6], "Ti87": [8.16, 10.24, 8.84], "Ti88": [0.43, 3.32, 6.32], "Ti90": [1.58, 9.12, 3.53], "Ti96": [5.98, 7.24, 9.16], "Ti98": [4.02, 4.98, 0.99], "Ti101": [9.9, 3.27, 1.85], "Ti104": [2.1, 5.77, 4.68], "Ti107": [10.12, 2.05, 9.76], "Co108": [9.91, -0.19, 1.59]}}]}